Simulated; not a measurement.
{"material": "amorphous TiO₂", "defect": "Sb in place of Ti", "method": "These results are calculated by density functional theory, in the hybrid HSE06 unless a key names another functional. The film is modelled by 6 periodic cells, with no surface, which were chosen from 8 for a low energy and a wide gap. First the learned potential PET-MAD-S 1.6 quenched them from the melt at about 50 K/ps, with springs to keep hot anions from pairing. r²SCAN then aged each by keeping whichever of over 100 local disturbances lowered it, and r²SCAN+rVV10 relaxed it to zero stress. Plain r²SCAN then relaxed its atoms once more. Each site is a random Ti atom of a cell. The film only relaxes about the defect, and isn't melted or annealed with it, so an impurity that was there during growth may be bonded otherwise. Our plane-wave PAW DFT code relaxed each charge at fixed volume and spin, first in r²SCAN (500 eV) from distorted starts and from the neighbouring charges' structures, and then in HSE06 (450 eV) from the best of those, at Γ. Spin–orbit coupling and zero-point motion are left out. Charged cells have Kumagai and Oba's correction, and vertical levels that of Gake et al., both in our own code, with the film's dielectric constants from perturbation theory in r²SCAN, at Γ in one to three of its cells.", "known_error": "In our tests, mostly on vacancies, H and main-group guests in oxides and nitrides, a site's thermodynamic level in HSE06 moved by 0.05 eV in VASP at the same structures (root mean square), by 0.2 in a cell four times as large, and by 0.2 with 60% more starts, which moved a mean of six sites by 0.1. Most hardly moved, and a few by 1 eV or more. Those starts moved HSE06's vertical levels by 0.4 eV, and formation energies in both HSE06 and r²SCAN by 0.2, apart from two sites in Si₃N₄. Where we compared them, HSE06's gaps of such cells lay from about 1.5 eV under measured ones (SiO₂ and AlN) to about 1 over (Nb₂O₅), so whether a level near an edge is in a real film's gap isn't settled.", "check_against_measurements": "In HSE06, eleven vertical levels in amorphous oxides were 0.9 eV from measured absorption, photoemission and detrapping energies (root mean square), which misses our bar of 0.6, though an absorption also has the attraction that these leave out. The error in a change was 1.2 eV, against 2.1 for predicting none. HSE06's thermodynamic levels in two silicate glasses failed against redox potentials in melts: under 80% of pairs were in order, and changes were worse than predicting none. A melt compensates each charge and these cells don't, and the errors follow the defect's charge, by about 1 eV for each unit.", "definitions": "A level is the Fermi level at which two relaxed charges are equal in energy, whatever barrier lies between them. A vertical level keeps the atoms of its first charge, and has no attraction between electron and hole. Each method's edges are its own highest filled and lowest empty levels of the same cell with nothing added. They can be tail states, and they and the film's own traps can lie on the miscoordinated atoms that a fast quench leaves. U is the level at which a charge gains an electron less that at which it loses one. It is given only at sites where every carrier is on or beside the defect, and the spin on the Sb changes in both steps with no bond between anions made or broken, so its mean needn't be the difference of the mean levels. A carrier counts as spread if under about half of it lies in a sphere of 15 atoms' volume. So small a cell can't hold a shallow, hydrogen-like state. A state with no unpaired electron is spin-restricted. Each method has its own state of each charge, which is the lowest that it found, except that one with a spread carrier has to be 0.7 eV lower to count, and one with a carrier trapped elsewhere 0.5 eV. Charges that weren't tried can be lower, as the film itself can trap further carriers. A bond is any contact within 0.45 Å of the covalent radii's sum that no third atom bridges at over 80°. Formation energies have the Fermi level at the method's own valence edge, and exchange atoms with rhombohedral Sb and ω-Ti. They leave out what the glass itself gained, where undoing the defect shows a gain. If the Sb held all the change, its formal valence would be the charge plus 4. An atom's spin or share is that in its Voronoi cell.", "charges_tried": ["+1", "0", "−1"], "site": "4 of 6", "place_angstrom": [10.26, 8.7, 2.05], "bonds_of_the_Ti_that_was_there_in_r2scan": "O at 1.80, O at 1.85, O at 1.90, O at 1.95, O at 1.96 Å", "the_host_cells_atoms_by_number_of_bonds_in_r2scan": {"O": {"2": 16, "3": 46, "4": 10}, "Ti": {"4": 2, "5": 7, "6": 22, "7": 5}}, "structure_before_relaxing_made_from_the_r2scan_host": {"lattice_angstrom": [[10.589, 0.21, 0.247], [0.209, 10.843, 0.093], [0.248, 0.098, 10.787]], "positions_angstrom": {"O1": [4.36, 4.48, 0.69], "O2": [4.4, 3.55, 3.91], "O3": [6.6, 5.68, 9.8], "O4": [8.26, 1.69, 6.59], "O5": [0.23, 1.23, 9.55], "O6": [7.53, 3.65, 0.26], "O7": [5.27, 7.75, 9.95], "O8": [6.3, 8.4, 4.4], "O9": [2.71, 1.0, 9.96], "O10": [9.65, 1.86, 1.42], "O11": [5.15, 6.38, 3.42], "O12": [9.17, 4.1, 5.79], "O13": [9.73, 1.47, 4.36], "O14": [2.16, 7.64, 7.29], "O15": [6.7, 1.44, 4.33], "O16": [5.92, 8.26, 1.43], "O17": [1.65, 4.91, 0.65], "O18": [1.21, 3.0, 5.16], "O19": [9.97, 8.36, 7.82], "O20": [5.02, 11.01, 8.32], "O21": [1.53, 2.36, 2.55], "O22": [9.52, 4.67, 0.93], "O23": [6.15, 6.33, 6.13], "O24": [5.36, 10.74, 5.59], "O25": [3.48, 8.51, 4.7], "O26": [8.58, 3.46, 3.26], "O27": [1.55, 10.95, 1.4], "O28": [8.72, 2.81, 9.04], "O29": [8.7, 8.13, 2.75], "O30": [2.65, 4.91, 3.05], "O31": [4.94, 8.17, 7.07], "O32": [1.84, 6.01, 9.26], "O33": [10.25, 10.26, 3.14], "O34": [4.23, 5.68, 8.46], "O35": [10.91, 2.48, 7.53], "O36": [5.1, 2.55, 6.89], "O37": [10.17, 9.68, 0.49], "O38": [9.34, 7.13, 9.93], "O39": [0.26, 6.91, 0.8], "O40": [6.67, 3.71, 5.25], "O41": [6.74, 1.2, 0.63], "O42": [2.88, 9.31, 10.65], "O43": [2.73, 1.71, 7.47], "O44": [11.11, 8.79, 5.41], "O45": [5.82, 2.89, 9.52], "O46": [7.45, 5.16, 7.65], "O47": [3.3, 1.69, 4.91], "O48": [8.9, 10.67, 8.82], "O49": [8.42, 9.99, 5.31], "O50": [7.3, 6.3, 1.31], "O51": [4.2, 1.84, 1.37], "O52": [4.95, 10.31, 0.23], "O53": [2.67, 10.22, 6.71], "O54": [0.58, 3.67, 9.79], "O55": [10.02, 5.3, 8.28], "O56": [1.89, 4.13, 7.5], "O57": [6.98, 10.3, 2.7], "O58": [10.8, 6.26, 3.55], "O59": [3.26, 3.32, 9.47], "O60": [7.68, 5.84, 3.73], "O61": [0.97, 5.72, 5.89], "O62": [1.43, 8.18, 2.59], "O63": [10.82, 11.07, 6.74], "O64": [1.62, 10.93, 4.31], "O65": [6.15, 3.85, 2.23], "O66": [8.93, 6.74, 6.02], "O67": [0.88, 9.55, 8.85], "O68": [3.35, 6.85, 1.35], "O69": [7.35, 7.69, 8.48], "O70": [3.64, 5.91, 5.79], "O71": [7.95, 9.17, 10.67], "O72": [3.68, 9.83, 2.31], "Ti73": [6.67, 10.25, 0.93], "Ti74": [4.72, 7.19, 5.14], "Ti75": [4.5, 4.93, 2.55], "Ti76": [3.33, 4.97, 10.17], "Ti77": [9.33, 1.34, 7.91], "Ti78": [10.54, 7.0, 5.12], "Ti79": [0.19, 1.1, 2.45], "Ti80": [3.29, 0.39, 0.86], "Ti81": [7.06, 7.41, 10.6], "Ti82": [7.59, 5.26, 5.56], "Ti83": [9.67, 3.01, 10.75], "Ti84": [5.87, 6.61, 8.03], "Ti85": [2.47, 3.14, 3.86], "Ti86": [4.48, 9.92, 6.96], "Ti87": [1.69, 1.22, 5.97], "Ti88": [2.62, 5.83, 7.33], "Ti89": [1.63, 6.22, 1.99], "Ti90": [8.24, 2.57, 4.84], "Ti91": [4.11, 8.37, 0.59], "Ti92": [1.15, 9.03, 7.07], "Ti93": [7.24, 4.03, 9.18], "Ti94": [2.43, 9.41, 3.56], "Ti95": [5.74, 2.72, 0.76], "Ti96": [8.95, 6.79, 8.0], "Ti97": [1.48, 10.5, 10.35], "Ti98": [6.82, 10.24, 4.49], "Ti99": [10.8, 4.31, 6.84], "Ti100": [9.6, 9.2, 9.55], "Ti101": [10.9, 5.87, 10.48], "Ti102": [1.59, 2.42, 8.87], "Ti103": [5.2, 2.29, 5.07], "Ti104": [4.44, 1.93, 8.4], "Ti105": [7.01, 7.44, 2.92], "Ti106": [10.11, 10.49, 5.02], "Ti107": [7.96, 4.62, 2.05], "Sb108": [10.26, 8.7, 2.05]}}, "gap_in_hse06_ev": 4.23, "gap_in_r2scan_ev": 2.96, "levels": [{"charges": "+1/0", "above_valence_edge_in_hse06_ev": 3.68, "below_conduction_edge_in_hse06_ev": 0.55, "above_valence_edge_in_r2scan_ev": 2.78}, {"charges": "0/−1", "above_valence_edge_in_hse06_ev": 2.56, "below_conduction_edge_in_hse06_ev": 1.67, "above_valence_edge_in_r2scan_ev": 1.9}, {"charges": "+1/−1", "above_valence_edge_in_hse06_ev": 3.12, "below_conduction_edge_in_hse06_ev": 1.11, "above_valence_edge_in_r2scan_ev": 2.34}], "vertical_levels": [{"from_charge": "0", "to_charge": "+1", "above_valence_edge_in_hse06_ev": 1.75, "below_conduction_edge_in_hse06_ev": 2.48}, {"from_charge": "0", "to_charge": "−1", "above_valence_edge_in_hse06_ev": 3.72, "below_conduction_edge_in_hse06_ev": 0.51}, {"from_charge": "−1", "to_charge": "0", "above_valence_edge_in_hse06_ev": 1.37, "below_conduction_edge_in_hse06_ev": 2.87}], "u_by_charge_in_hse06_ev": {"0": -1.12}, "states_in_hse06": [{"charge": "+1", "unpaired_electrons": 0, "lowest_of_the_charges_tried_at_fermi_levels": "below 3.12 eV", "formation_energy_in_r2scan_ev": 3.87, "correction_included_in_hse06_ev": 0.12, "bonds_of_the_added_Sb": "O at 1.90, O at 1.94, O at 1.96, O at 1.96, O at 2.00, O at 2.11 Å", "unpaired_electrons_tried_in_either_method": [0], "starts": {"HSE06": 2, "r²SCAN": 8}, "largest_force_ev_per_angstrom": 0.018, "relaxed_positions_of_atoms_that_moved_over_0.15_angstrom": {"O7": [5.32, 7.81, 9.76], "O29": [8.49, 8.25, 2.56], "O57": [6.81, 10.37, 2.7], "O58": [10.65, 6.87, 3.43], "O61": [0.93, 5.64, 5.7], "O62": [1.69, 8.27, 2.38], "O68": [3.34, 6.77, 0.98], "O72": [3.72, 10.21, 2.55], "Ti89": [1.84, 6.21, 1.85], "Ti91": [4.2, 8.36, 0.34], "Sb108": [10.33, 8.52, 2.17]}}, {"charge": "0", "unpaired_electrons": 1, "carriers": "on or beside the defect", "formation_energy_in_r2scan_ev": 6.65, "bonds_of_the_added_Sb": "O at 1.98, O at 2.00, O at 2.00, O at 2.04, O at 2.07 Å", "atoms_with_most_spin": [{"atom": "Sb108", "spin": 0.37}, {"atom": "O29", "spin": 0.17, "from_the_added_atom_angstrom": 2.1, "bonds": "Ti at 1.99, Ti at 2.00, Sb at 2.07 Å"}, {"atom": "O37", "spin": 0.11, "from_the_added_atom_angstrom": 2.0, "bonds": "Ti at 1.94, Ti at 1.96, Sb at 2.00 Å"}, {"atom": "O39", "spin": 0.1, "from_the_added_atom_angstrom": 2.0, "bonds": "Ti at 1.93, Ti at 1.95, Sb at 2.04 Å"}], "other_minima": [{"uncorrected_energy_over_this_in_hse06_ev": 0.33, "unpaired_electrons": 1}], "unpaired_electrons_tried_in_either_method": [1], "starts": {"HSE06": 2, "r²SCAN": 11}, "largest_force_ev_per_angstrom": 0.043, "relaxed_positions_of_atoms_that_moved_over_0.15_angstrom": {"O1": [4.23, 4.78, 0.63], "O3": [7.11, 5.47, 10.28], "O6": [7.67, 3.2, 0.39], "O7": [5.33, 7.56, 10.04], "O8": [6.18, 8.43, 4.58], "O10": [9.8, 1.9, 1.48], "O22": [9.47, 4.63, 0.74], "O23": [5.98, 6.37, 6.33], "O26": [8.51, 3.64, 3.18], "O29": [8.97, 7.87, 3.71], "O31": [4.81, 8.39, 7.19], "O33": [10.1, 10.35, 3.12], "O41": [6.75, 0.93, 0.97], "O44": [10.96, 8.8, 5.43], "O45": [5.9, 2.79, 9.63], "O46": [7.35, 4.89, 7.76], "O49": [8.36, 10.09, 5.41], "O50": [7.68, 6.48, 1.62], "O57": [7.27, 9.81, 2.79], "O58": [10.96, 6.15, 3.69], "O60": [7.44, 5.93, 4.12], "O61": [0.79, 5.82, 6.01], "O62": [1.24, 8.22, 2.58], "O65": [6.09, 3.91, 2.03], "O66": [8.82, 6.65, 6.19], "O68": [3.24, 7.02, 1.51], "O69": [7.29, 7.46, 8.6], "Ti73": [6.68, 9.98, 1.04], "Ti78": [10.26, 7.08, 5.02], "Ti81": [7.18, 7.27, 10.69], "Ti82": [7.43, 5.21, 5.85], "Ti83": [9.81, 2.9, 10.74], "Ti84": [5.54, 6.98, 8.07], "Ti86": [4.43, 10.15, 6.95], "Ti88": [2.47, 5.89, 7.25], "Ti90": [8.3, 2.69, 4.75], "Ti93": [7.35, 3.95, 9.27], "Ti95": [5.88, 2.46, 0.79], "Ti105": [7.1, 7.42, 3.24], "Ti107": [7.91, 4.57, 1.8], "Sb108": [9.99, 8.67, 2.09]}}, {"charge": "−1", "unpaired_electrons": 0, "carriers": "on or beside the defect", "lowest_of_the_charges_tried_at_fermi_levels": "above 3.12 eV", "formation_energy_in_r2scan_ev": 8.55, "correction_included_in_hse06_ev": -0.1, "bonds_of_the_added_Sb": "O at 2.02, O at 2.06, O at 2.07, O at 2.14, O at 2.43 Å", "other_minima": [{"uncorrected_energy_over_this_in_hse06_ev": 0.95, "unpaired_electrons": 2, "carriers": "some trapped elsewhere in the film"}], "unpaired_electrons_tried_in_either_method": [0, 2], "starts": {"HSE06": 4, "r²SCAN": 23}, "largest_force_ev_per_angstrom": 0.019, "relaxed_positions_of_atoms_that_moved_over_0.15_angstrom": {"O1": [4.27, 4.73, 0.64], "O3": [7.15, 5.49, 10.32], "O6": [7.68, 3.2, 0.42], "O7": [5.35, 7.56, 10.05], "O8": [6.13, 8.45, 4.6], "O10": [9.8, 1.89, 1.47], "O22": [9.5, 4.64, 0.75], "O23": [5.98, 6.38, 6.34], "O24": [5.34, 10.89, 5.59], "O25": [3.34, 8.41, 4.6], "O26": [8.52, 3.63, 3.19], "O29": [8.81, 7.88, 4.0], "O31": [4.8, 8.4, 7.2], "O33": [10.13, 10.36, 3.13], "O37": [10.28, 9.79, 0.37], "O39": [0.39, 6.87, 0.69], "O41": [6.73, 0.96, 0.99], "O44": [10.95, 8.8, 5.43], "O45": [5.9, 2.79, 9.66], "O46": [7.33, 4.86, 7.8], "O49": [8.34, 10.14, 5.44], "O50": [7.71, 6.49, 1.68], "O57": [7.25, 9.85, 2.81], "O60": [7.41, 5.85, 4.15], "O61": [0.79, 5.79, 5.96], "O62": [1.27, 8.25, 2.51], "O65": [6.1, 3.92, 2.06], "O66": [8.82, 6.59, 6.26], "O68": [3.29, 6.98, 1.49], "O69": [7.29, 7.46, 8.61], "Ti73": [6.68, 9.99, 1.06], "Ti78": [10.19, 7.11, 4.99], "Ti81": [7.22, 7.28, 10.71], "Ti82": [7.42, 5.2, 5.89], "Ti83": [9.82, 2.91, 10.75], "Ti84": [5.54, 6.98, 8.08], "Ti86": [4.42, 10.15, 6.96], "Ti88": [2.49, 5.86, 7.25], "Ti90": [8.3, 2.69, 4.75], "Ti93": [7.35, 3.94, 9.31], "Ti95": [5.87, 2.48, 0.82], "Ti105": [7.15, 7.4, 3.33], "Ti107": [7.92, 4.58, 1.81], "Sb108": [9.95, 8.64, 1.99]}}]}